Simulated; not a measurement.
{"what": "The passage of one He atom from the gas through graphene with a 21.8° tilt boundary of pentagons and heptagons.", "series": ["Gases through graphene with a 21.8° tilt boundary of pentagons and heptagons (the gas changes)", "He through openings in graphene (the opening changes)"], "method": "Plane-wave PAW DFT in VASP 6.6.1, with Gaussian smearing of 0.05 eV, and a correction of the energy for the cell's dipole. Structures, and every value that names no other method, are from r²SCAN+rVV10 on a shifted 2×2 k-mesh, at its own lattice constant. Structures, paths and vibrations are on quicker settings (450 eV, coarser grids and softer datasets), and the values under energies are single points at 500 eV. At each minimum and top the next lower total moment was tried too. So was the next higher, if the free guest and the empty sheet have that much, if moments were opposed, or if the gap for turning a spin was under 1.2 eV. Where a low-lying state had two or more unpaired electrons on separate atoms, one start with those opposed was tried as well. The values of HSE06+D3(BJ), rev-vdW-DF2, RPBE+D3(0) are single points at those structures, from r²SCAN+rVV10's lowest spin state and any of another total within 0.4 eV, and not their own minima or saddles. HSE06's coarse exchange grid moves a helium atom's energy with its place, so each of its values counts from the lone atom at that same place. D3 is added by the library dftd3, with no three-body term. Each value under energies includes the change that r²SCAN+rVV10 gave on a shifted 4×4 k-mesh. The periodic cell is neutral, with one guest, and the sheet free-standing, with no substrate or field. Spin is collinear, with no spin–orbit coupling. Energies are static, with no zero-point or thermal terms, except where they say so.", "search": "The learned potential PET-MAD-S 1.6 proposed the structures. It relaxed the gas from 36 random places and turns within the sheet, each at a fixed height and within 1.9 Å of the defect's middle, and from ten above it. From 2 of the lowest of those in which the gas and the sheet stayed whole, it pulled the gas out to both sides, which gave 2 whole ways through. r²SCAN+rVV10 followed the lowest from end to end, by our own optimiser: each image was relaxed across the path, with a spring to its proposed place, and the saddles of any highest humps were then converged with no spring. A saddle's order was tested only in the gas's own vibrations. Minima were relaxed in r²SCAN+rVV10 with every atom free and the cell fixed. No way was tried on which the gas comes out in pieces or changes atoms with the sheet, and reactions weren't searched for, so a lower route or minimum may exist.", "lab_check": "This kind missed four of its five marks against measurements, in r²SCAN+rVV10, one of them only for want of two rates. The barriers out of bilayer silica's cage for Ar, Kr and Xe are 1% under, 11% over and 22% over those that we infer from release temperatures on Ru (Zhong et al., Adv. Funct. Mater. 29, 1806583), so their rise from Ar to Xe is 57% too steep. Ten wells on graphene are 19% deeper in all than values scaled from graphite's, and neon's twice as deep. Three wells' heights are within 4%. Of twelve measured limits on rates through perfect sheets, ten are met, and for two we have no rate. We found no measured barrier for a known vacancy, boundary or hole, so those are unchecked.", "known_errors": "The search can miss a lower path or minimum. Eight random cases were searched again, harder and from another seed: seven gave the same within 2 meV, and one a top 16% higher. In cells 1.8 times as large, three cases on graphene and h-BN had tops and wells within 7%. The other functionals are at the main one's lattice constant, so part of their spread is strain. In graphene and h-BN, RPBE gains about 0.8 eV for each Å by which the sheet's bonds lengthen in all, which can be most of a low barrier, and rev-vdW-DF2 a third of that. On the chalcogenides that turns the relaxations' noise into up to 0.01 eV, or all of helium's well. ", "definitions": "Energies count from the free, relaxed gas and the empty sheet, unless they say otherwise. The path runs from above the sheet to below it. A height is that of the gas's centre of mass over the sheet's middle plane, as that lies about the opening. A well is a minimum in which the gas is whole, and none of its atoms lies within 1.2 times their covalent radii's sum of one of the sheet's. A minimum that fails that test counts as bonded, but for a noble gas's. The energy that is simply called the well's is that of the lowest before the path's first hump, or where the faces are alike, of any deeper one after its last, whose mirror image would come first. One within the opening is any between the first and last humps, and can lie outside the sheet. The contacts are the shortest, and the tightest for the atoms' covalent radii, and needn't be whole shells. An element's widening is the mean move, away from the gas and within the sheet's plane, of its atom that is nearest to the gas and any up to 0.3 Å further.", "empty_sheet": {"cell": "C96", "lattice_constant_A": 2.456, "faces_are_alike": true, "widest_straight_channel_radius_to_the_nuclei_A": 1.54, "cell_moment_muB": 0, "about": "The cell holds two opposed boundaries, 9.7 Å apart. Its sides were relaxed beforehand in another program (our DFT code), and scaled to this lattice constant."}, "free_gas": {"moment_muB": 0}, "energies": {"top_over_the_free_gas_eV": {"r²SCAN+rVV10": 5.49, "HSE06+D3(BJ)": 5.48, "rev-vdW-DF2": 5.45, "RPBE+D3(0)": 5.73}, "well_over_the_free_gas_eV": {"r²SCAN+rVV10": -0.016, "HSE06+D3(BJ)": -0.018, "rev-vdW-DF2": -0.023, "RPBE+D3(0)": -0.026}, "top_over_the_well_eV": {"r²SCAN+rVV10": 5.51, "HSE06+D3(BJ)": 5.5, "rev-vdW-DF2": 5.48, "RPBE+D3(0)": 5.75}}, "the_gas's_vibrations_per_cm": {"about": "Harmonic, with the sheet held still, and negative where imaginary. Those under about 100 are within the noise.", "at_the_top": [1351, 1636], "along_the_path": -815}, "what_zero_point_energy_would_add_to_the_top_eV": 0.185, "rates": {"about": "Passages a second through one opening, from the gas at 1 bar, by harmonic transition-state theory with no tunnelling: the prefactor times exp(−top/kT). The prefactor has the ideal gas's free energy, and its vibrations and zero-point energy, free and at the top, with the sheet held still and soft or imaginary modes taken as at least 50 cm⁻¹. It counts one saddle, however many alike there are, and assumes that the opening is empty, so it's rough, by a factor of ten or more. A method whose rate would exceed that at which the gas arrives at the channel is left out.", "at_25_C": {"the_gas's_entropy_J_per_mol_K": 126, "log10_of_arrivals_per_s": 8.8, "log10_of_the_prefactor_per_s": 4.2, "log10_of_the_rate_per_s": {"r²SCAN+rVV10": -88.6, "HSE06+D3(BJ)": -88.5, "rev-vdW-DF2": -88.0, "RPBE+D3(0)": -92.7}, "spread_in_decades": 4.7}, "at_400_C": {"the_gas's_entropy_J_per_mol_K": 143, "log10_of_arrivals_per_s": 8.6, "log10_of_the_prefactor_per_s": 5.4, "log10_of_the_rate_per_s": {"r²SCAN+rVV10": -35.7, "HSE06+D3(BJ)": -35.6, "rev-vdW-DF2": -35.4, "RPBE+D3(0)": -37.5}, "spread_in_decades": 2.1}}, "well_before_the_top": {"height_A": 2.98, "from_the_axis_A": 0.02, "closest_contacts_A": ["He to C 3.30", "He to C 3.34", "He to C 3.34", "He to C 3.39", "He to C 3.39", "He to C 3.42"], "bader_charge_e": 0.0, "largest_move_of_a_sheet_atom_A": 0.04, "cell_moment_muB": 0}, "top_of_the_path": {"height_A": 0.06, "from_the_axis_A": 0.02, "closest_contacts_A": ["He to C 1.63", "He to C 1.67", "He to C 1.67", "He to C 1.75", "He to C 1.75", "He to C 1.79"], "bader_charge_e": -0.07, "widening_A": {"C": 0.06}, "largest_move_of_a_sheet_atom_A": 0.35, "cell_moment_muB": 0, "energy_of_deforming_the_sheet_alone_eV": 0.59}, "path": {"about": "In r²SCAN+rVV10 on the quicker settings and the coarser mesh, with the smearing's entropy. Here energies count from the first image, in which the gas is already near the sheet, at about -0.02 eV from the free gas. The images include the saddles that were climbed. The others are only roughly relaxed, on springs, and can lie a few per cent over those. Of two humps that mirror each other only one was climbed.", "images_height_A": [3.05, 2.54, 2.04, 1.54, 1.03, 0.53, 0.06, -0.47, -0.98, -1.48, -1.97, -2.46, -2.97], "images_eV": [0.0, 0.01, 0.15, 0.69, 2.16, 4.39, 5.5, 4.22, 2.02, 0.64, 0.14, 0.01, 0.0], "saddles": [{"height_A": 0.06, "eV": 5.5}]}, "structures": {"about": "Cartesian positions in Å, from r²SCAN+rVV10, of the guest and then of 30 of the sheet's atoms about its way.", "cell": [[13.058, 0.0, 0.0], [0.0, 19.357, 0.0], [0.0, 0.0, 14.0]], "empty": ["C -3.27 2.38 0.03", "C -2.79 1.11 0.04", "C -5.03 0.00 0.03", "C -1.43 0.72 0.04", "C 0.95 1.39 0.03", "C -0.44 1.71 0.03", "C 5.10 -0.72 0.04", "C 1.84 2.52 0.02", "C 1.38 3.87 0.01", "C -2.31 3.41 0.01", "C -0.92 3.08 0.02", "C 0.00 4.16 0.01", "C 3.74 -1.11 0.04", "C 3.26 2.38 0.03", "C 3.26 -2.38 0.03", "C -2.31 -3.41 0.02", "C 2.89 0.00 0.04", "C 1.50 0.00 0.03", "C 3.74 1.11 0.04", "C 5.10 0.72 0.04", "C 1.84 -2.52 0.02", "C -0.44 -1.71 0.03", "C 0.95 -1.39 0.03", "C -0.92 -3.08 0.02", "C 0.00 -4.16 0.01", "C 1.38 -3.87 0.01", "C -1.43 -0.72 0.04", "C -3.64 0.00 0.04", "C -2.79 -1.11 0.04", "C -3.27 -2.38 0.03"], "well_before_the_top": ["He -0.02 0.00 2.94", "C -3.27 2.38 0.00", "C -2.79 1.10 0.00", "C -5.03 0.00 0.01", "C -1.43 0.72 0.00", "C 0.95 1.39 0.00", "C -0.44 1.71 0.00", "C 5.10 -0.72 0.01", "C 1.84 2.52 0.00", "C 1.38 3.87 0.00", "C -2.31 3.41 0.00", "C -0.92 3.08 0.00", "C 0.00 4.16 0.00", "C 3.74 -1.11 0.01", "C 3.26 2.38 0.01", "C 3.26 -2.38 0.01", "C -2.31 -3.41 0.00", "C 2.89 0.00 0.01", "C 1.50 0.00 0.01", "C 3.74 1.11 0.01", "C 5.10 0.72 0.01", "C 1.84 -2.52 0.00", "C -0.44 -1.71 0.00", "C 0.95 -1.39 0.00", "C -0.92 -3.08 0.00", "C 0.00 -4.16 0.00", "C 1.38 -3.87 0.00", "C -1.43 -0.72 0.00", "C -3.64 0.00 0.00", "C -2.79 -1.11 0.00", "C -3.27 -2.38 0.00"], "top_of_the_path": ["He -0.02 0.00 0.24", "C -3.29 2.40 0.23", "C -2.84 1.12 0.38", "C -5.05 0.00 0.21", "C -1.51 0.74 0.37", "C 0.99 1.42 0.16", "C -0.46 1.73 0.25", "C 5.13 -0.72 0.05", "C 1.86 2.54 0.09", "C 1.39 3.89 0.05", "C -2.32 3.42 0.15", "C -0.93 3.10 0.17", "C 0.00 4.17 0.07", "C 3.78 -1.12 0.06", "C 3.28 2.38 0.05", "C 3.28 -2.38 0.05", "C -2.32 -3.42 0.15", "C 2.96 0.00 0.08", "C 1.60 0.00 0.13", "C 3.78 1.12 0.06", "C 5.13 0.72 0.05", "C 1.86 -2.54 0.09", "C -0.46 -1.73 0.24", "C 0.99 -1.42 0.16", "C -0.93 -3.10 0.17", "C 0.00 -4.17 0.07", "C 1.39 -3.89 0.06", "C -1.51 -0.74 0.37", "C -3.68 0.00 0.37", "C -2.84 -1.12 0.38", "C -3.29 -2.40 0.23"]}, "run_times": ["r²SCAN+rVV10 relaxations of the perfect sheet's unit in VASP, at eight lattice constants (2 atoms): 292 s on 8 vCPUs (AMD EPYC).", "r²SCAN+rVV10 relaxation in VASP, with any trials of other spin states, 5 runs (96 to 97 atoms): 896 to 1,874 s each on 16 vCPUs (AMD EPYC, Intel Xeon).", "a search for resting places and paths, by the learned potential PET-MAD-S 1.6 (97 atoms): 422 s on 8 vCPUs (AMD EPYC).", "r²SCAN+rVV10 relaxation of one image across its path, in VASP, 13 runs (97 atoms): 376 to 1,292 s each on 16 vCPUs (AMD EPYC, Intel Xeon).", "r²SCAN+rVV10 search for a saddle in VASP, with the guest's vibrations and any trials of other spin states there (97 atoms): 3,233 s on 16 vCPUs (AMD EPYC).", "single points in VASP, with any trials of other spin states, by r²SCAN+rVV10, rev-vdW-DF2, RPBE+D3(0), 3 runs (96 to 97 atoms): 6,090 to 8,113 s each on 16 vCPUs (AMD EPYC).", "single points in VASP, with any trials of other spin states, by r²SCAN+rVV10, HSE06+D3(BJ), 3 runs (96 to 97 atoms): 2,837 to 3,243 s each on 32 vCPUs (AMD EPYC).", "single points in VASP, with any trials of other spin states, by r²SCAN+rVV10, HSE06+D3(BJ), 3 runs (1 atoms): 55 to 101 s each on 8 vCPUs (AMD EPYC).", "single points in VASP, with any trials of other spin states, by r²SCAN+rVV10 (96 atoms): 1,870 s on 16 vCPUs (AMD EPYC).", "single points in VASP, with any trials of other spin states, by r²SCAN+rVV10, rev-vdW-DF2, RPBE+D3(0) (1 atoms): 145 s on 8 vCPUs (AMD EPYC).", "single points in VASP, with any trials of other spin states, by r²SCAN+rVV10 (1 atoms): 49 s on 8 vCPUs (AMD EPYC)."]}